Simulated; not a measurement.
{"material": "amorphous SiO₂/largely crystalline HfO₂ with an oxide layer of 75% Yb and 25% Ta", "family": "dipole layers between amorphous silica and largely crystalline hafnia", "design": {"dopant": "Yb", "codopant": "Ta", "share": 25}, "added_cations_1e14_per_cm2": {"Ta": 1.81, "Yb": 5.44}, "method": "Learned potentials made this structure. NEP89 quenched the two films, and PET-MAD relaxed them, and then, with every mass set to 25 u, melted the middle of the stack at 5000 K, held it at 3200 K for 4.5 ps, cooled it to 1400 K in 9 ps and then to 100 K, and relaxed it. r²SCAN in VASP at 420 eV (PAW, Γ point, dipole correction) then relaxed it for up to 12 steps, towards 0.12 eV/Å. Atoms tagged 0 stayed where the potentials put them, and those tagged 2 moved as one body. A threshold shift is the vacuum step of a blank, which is the same stack with a layer of HfO₂, less this stack's. The learned potential is poor for open 4f shells, so it melted Lu in place of Yb, and only the DFT relaxation tells the two apart. There Yb is trivalent, with its 4f electrons held in the core, so their levels are left out of the gap. Our DFT code has no PAW file of Eu, Gd or Yb with 4f in the core, so VASP calculated these cells. The undoped ones are our DFT code's.", "check_against_measurements": "This method missed its check: for six elements, differences between mean shifts were 0.32 V off, where 0.25 was allowed and predicting no change gives 0.44. That supports a large change's direction, and not its size. The other quantities are unchecked. No measured shift was compared for Yb.", "limits": "There is no silicon channel, gate metal or fixed charge, and the layer was put at the interface by hand. The potentials have no explicit long-range electrostatics. PET-MAD's energies favour large dipoles more than r²SCAN's do, so it probably exaggerates differences between layers. The slab's free faces can set its gap. The melt's height is fixed by an assumed volume for each oxide, which the added thickness mostly repeats.", "note": "This is one small glass. Its step scatters from glass to glass by 0.6 to 1.2 V, depending on the layer, so only the mean of many is a prediction. A state's shares are of its weight inside VASP's PAW spheres, and another division would give other shares.", "zero_of_the_shifts": "The blank only adds HfO₂ to HfO₂, which should shift nothing, yet its vacuum step lies 0.26 ± 0.05 V from that of the stack with no layer, for an unknown cause. So the zero of these shifts is unsure by about that much, and those from the blank were mostly more negative than the measured ones.", "threshold_shift_of_all_cells_V": {"mean": 0.003, "standard_error": 0.075, "cells": 128, "mean_from_the_stack_with_no_layer": 0.268}, "r2SCAN": {"vacuum_step_hafnia_less_silica_eV": -2.429, "slab_gap_eV": 3.048, "highest_filled_state_shares": {"O": 0.92, "Si": 0.0, "Hf": 0.0, "Yb": 0.08, "Ta": 0.0}, "lowest_empty_state_shares": {"O": 0.2, "Si": 0.0, "Hf": 0.78, "Yb": 0.01, "Ta": 0.0}, "threshold_shift_V": 0.653, "largest_force_left_eV_per_angstrom": 0.08, "dopants": {"Ta": {"effective_coordination_number": 4.59, "oxygen_bond_angstrom": 1.923, "share_of_its_oxygens_on_Si": 0.4, "share_of_its_oxygens_on_Hf": 0.5}, "Yb": {"effective_coordination_number": 5.09, "oxygen_bond_angstrom": 2.201, "share_of_its_oxygens_on_Si": 0.64, "share_of_its_oxygens_on_Hf": 0.45}}, "Si_O_Si_bridges": 36, "oxygens_on_one_Si": 24, "O_O_bonds": 0}, "structure_from_the_learned_potentials": {"cell_angstrom": [10.5, 10.5, 30.0], "elements": "O O Si O Si Si Si O O O O Si O O O O O O O Si O Si O Si O Si Si O O Si O Si O O O O O Si O O Si O Si Si O O Si O O O O Si Si O O O Si O Si O O O O O O O O Si O Si Si O O O O O Hf O O Hf Hf Hf O O Hf O O O O O Hf O O Hf Hf Hf Hf O O O O O Hf O Hf O O O Hf O O O O O O O Hf Hf Hf Hf Hf O Hf Hf O O O O O O Hf O O Hf O O O Hf O O Hf O O O O O O Yb Yb Yb O O O O O O Yb O O Yb Ta Yb Ta O O O", "tags": "1010111001001001011010101001001001000011101110100000010011100111011000101121211111112112222112121211112112212112222211111121211111112111122111111111111111111111111111", "positions_angstrom": [[3.244, 1.329, 10.187], [4.858, 1.587, 7.832], [4.853, 6.69, 9.702], [4.294, 5.002, 6.91], [7.855, 1.898, 14.886], [9.969, 4.813, 12.414], [7.977, 6.645, 13.797], [9.667, 4.363, 6.314], [8.791, 8.791, 8.458], [0.191, 3.451, 12.921], [9.619, 6.216, 7.978], [8.195, 3.984, 6.935], [0.659, 5.868, 11.997], [8.882, 0.385, 5.363], [7.023, 5.058, 6.579], [10.138, 2.672, 10.106], [2.601, 3.229, 6.098], [0.858, 10.225, 14.694], [7.42, 2.499, 10.864], [2.325, 1.642, 6.199], [6.964, 6.525, 15.075], [7.65, 1.052, 6.209], [7.798, 7.721, 18.052], [9.894, 7.629, 8.714], [5.716, 8.802, 13.093], [5.708, 5.776, 7.167], [1.197, 8.036, 6.438], [5.441, 3.744, 11.962], [0.794, 8.129, 8.036], [0.125, 5.529, 6.884], [5.435, 7.843, 10.668], [8.999, 10.402, 8.463], [2.305, 1.253, 7.802], [0.573, 8.174, 20.499], [0.942, 1.291, 5.457], [7.701, 0.554, 7.761], [5.988, 5.991, 8.754], [3.509, 1.893, 8.709], [8.432, 0.465, 12.591], [5.357, 1.105, 12.426], [4.112, 4.704, 11.93], [0.524, 9.231, 5.586], [6.479, 8.119, 11.85], [1.964, 8.99, 14.57], [9.949, 6.368, 19.196], [8.339, 3.732, 8.532], [6.869, 6.477, 18.634], [3.242, 3.494, 8.719], [4.696, 9.592, 7.275], [5.389, 7.23, 6.505], [7.774, 2.646, 6.156], [4.857, 0.524, 6.574], [4.173, 8.086, 7.183], [8.921, 4.631, 11.169], [3.883, 7.493, 8.676], [3.593, 0.827, 5.59], [8.686, 3.344, 10.14], [7.068, 6.713, 12.451], [6.358, 2.43, 12.16], [1.544, 5.079, 7.544], [6.196, 0.616, 5.676], [7.668, 8.933, 11.138], [3.824, 6.366, 16.178], [10.185, 7.573, 10.281], [0.556, 6.672, 5.818], [9.248, 0.216, 10.021], [5.347, 6.846, 18.379], [10.387, 0.167, 5.943], [2.803, 8.039, 6.322], [2.924, 4.26, 7.314], [8.833, 10.004, 11.389], [10.269, 0.291, 7.553], [5.036, 2.888, 21.382], [8.496, 1.16, 21.773], [6.096, 4.641, 22.813], [2.348, 8.608, 11.271], [1.822, 6.387, 23.79], [2.546, 6.494, 21.925], [7.608, 9.804, 20.201], [9.089, 4.588, 19.806], [3.718, 7.856, 17.687], [0.608, 9.994, 16.924], [4.106, 5.568, 10.527], [8.56, 8.116, 21.794], [9.507, 1.138, 23.568], [5.329, 8.713, 15.887], [2.993, 1.123, 20.032], [6.095, 1.14, 22.82], [8.293, 2.888, 23.914], [3.151, 8.139, 23.751], [6.984, 6.393, 22.195], [7.529, 1.038, 18.286], [0.521, 4.598, 20.567], [1.822, 9.884, 23.794], [4.015, 8.069, 21.814], [6.985, 2.889, 22.195], [1.626, 2.962, 20.007], [8.291, 6.382, 23.91], [7.455, 6.548, 20.184], [2.103, 8.638, 16.174], [9.995, 9.906, 18.883], [7.539, 2.934, 20.084], [9.508, 4.639, 23.555], [7.407, 2.738, 16.188], [5.937, 0.065, 19.157], [3.147, 1.136, 23.741], [0.07, 2.88, 22.852], [2.648, 9.848, 21.925], [6.985, 9.89, 22.198], [8.494, 4.669, 21.775], [2.136, 9.874, 18.3], [8.29, 9.884, 23.921], [0.069, 6.386, 22.854], [0.069, 9.884, 22.863], [6.094, 8.14, 22.822], [0.782, 4.634, 24.628], [4.058, 4.636, 21.889], [4.017, 1.199, 21.881], [9.352, 10.071, 14.156], [6.582, 3.026, 17.923], [3.253, 1.166, 17.687], [5.039, 6.373, 21.388], [9.507, 8.139, 23.564], [9.124, 8.15, 19.787], [3.149, 4.64, 23.74], [9.334, 9.492, 16.196], [3.154, 7.982, 19.88], [5.132, 9.996, 21.072], [9.922, 2.921, 19.021], [2.331, 3.866, 15.56], [1.593, 6.324, 20.0], [5.107, 1.794, 18.659], [0.781, 1.139, 24.637], [9.006, 1.224, 19.734], [2.977, 4.663, 20.202], [1.342, 1.27, 16.704], [0.49, 1.171, 20.487], [1.82, 2.885, 23.788], [0.78, 8.133, 24.635], [4.913, 3.972, 17.194], [1.511, 9.966, 20.177], [2.49, 3.108, 18.181], [1.213, 7.841, 13.745], [2.551, 2.82, 21.927], [8.543, 8.167, 14.116], [9.125, 5.54, 13.64], [9.48, 1.625, 14.804], [1.45, 2.561, 11.164], [5.195, 0.001, 14.571], [3.454, 10.493, 11.842], [10.127, 9.307, 12.202], [7.165, 2.6, 13.602], [1.965, 1.2, 12.728], [7.426, 4.959, 18.284], [2.798, 3.834, 11.908], [4.63, 9.695, 18.09], [4.918, 7.08, 14.433], [4.085, 1.128, 15.965], [7.339, 0.284, 15.013], [7.425, 8.475, 16.072], [3.194, 4.66, 16.948], [1.174, 2.241, 14.484], [0.843, 7.759, 11.814], [3.347, 9.429, 13.899], [2.306, 6.164, 18.103], [4.167, 5.762, 13.125]]}, "structure_after_r2SCAN": {"cell_angstrom": [10.5, 10.5, 30.0], "elements": "O O Si O Si Si Si O O O O Si O O O O O O O Si O Si O Si O Si Si O O Si O Si O O O O O Si O O Si O Si Si O O Si O O O O Si Si O O O Si O Si O O O O O O O O Si O Si Si O O O O O Hf O O Hf Hf Hf O O Hf O O O O O Hf O O Hf Hf Hf Hf O O O O O Hf O Hf O O O Hf O O O O O O O Hf Hf Hf Hf Hf O Hf Hf O O O O O O Hf O O Hf O O O Hf O O Hf O O O O O O Yb Yb Yb O O O O O O Yb O O Yb Ta Yb Ta O O O", "tags": "1010111001001001011010101001001001000011101110100000010011100111011000101121211111112112222112121211112112212112222211111121211111112111122111111111111111111111111111", "positions_angstrom": [[3.283, 1.389, 10.2], [4.858, 1.587, 7.832], [4.875, 6.721, 9.705], [4.294, 5.002, 6.91], [8.023, 2.112, 14.843], [10.055, 4.973, 12.367], [8.131, 6.881, 13.807], [9.667, 4.363, 6.314], [8.791, 8.791, 8.458], [0.275, 3.613, 12.874], [9.619, 6.216, 7.978], [8.195, 3.984, 6.935], [0.784, 5.996, 11.976], [8.882, 0.385, 5.363], [7.023, 5.058, 6.579], [10.245, 2.808, 10.09], [2.601, 3.229, 6.098], [1.034, 10.446, 14.648], [7.532, 2.595, 10.862], [2.325, 1.642, 6.199], [7.142, 6.812, 15.108], [7.65, 1.052, 6.209], [8.013, 8.113, 17.98], [9.894, 7.629, 8.714], [5.778, 9.016, 12.983], [5.708, 5.776, 7.167], [1.197, 8.036, 6.438], [5.564, 3.89, 11.91], [0.794, 8.129, 8.036], [0.125, 5.529, 6.884], [5.543, 7.88, 10.614], [8.999, 10.402, 8.463], [2.305, 1.253, 7.802], [0.786, 8.613, 20.386], [0.942, 1.291, 5.457], [7.701, 0.554, 7.761], [5.988, 5.991, 8.754], [3.509, 1.893, 8.709], [8.534, 0.61, 12.577], [5.455, 1.269, 12.422], [4.213, 4.804, 12.003], [0.524, 9.231, 5.586], [6.56, 8.264, 11.785], [2.101, 9.179, 14.548], [10.174, 6.8, 19.112], [8.339, 3.732, 8.532], [7.092, 6.851, 18.531], [3.242, 3.494, 8.719], [4.696, 9.592, 7.275], [5.389, 7.23, 6.505], [7.774, 2.646, 6.156], [4.857, 0.524, 6.574], [4.173, 8.086, 7.183], [9.001, 4.762, 11.132], [3.883, 7.493, 8.676], [3.593, 0.827, 5.59], [8.773, 3.443, 10.121], [7.154, 6.914, 12.5], [6.467, 2.574, 12.134], [1.544, 5.079, 7.544], [6.196, 0.616, 5.676], [7.753, 9.082, 11.102], [3.995, 6.719, 16.066], [10.222, 7.636, 10.287], [0.556, 6.672, 5.818], [9.306, 0.317, 9.982], [5.565, 7.199, 18.269], [10.387, 0.167, 5.943], [2.803, 8.039, 6.322], [2.924, 4.26, 7.314], [8.92, 10.145, 11.372], [10.269, 0.291, 7.553], [5.251, 3.329, 21.276], [8.71, 1.582, 21.663], [6.313, 5.08, 22.685], [2.452, 8.738, 11.226], [2.038, 6.826, 23.662], [2.768, 6.924, 21.812], [7.817, 10.216, 20.1], [9.324, 5.023, 19.71], [3.989, 8.234, 17.517], [0.799, 10.383, 16.824], [4.096, 5.654, 10.59], [8.78, 8.536, 21.675], [9.723, 1.578, 23.44], [5.447, 8.967, 15.85], [3.206, 1.555, 19.933], [6.311, 1.58, 22.692], [8.509, 3.328, 23.787], [3.368, 8.578, 23.624], [7.201, 6.832, 22.067], [7.749, 1.477, 18.227], [0.745, 5.037, 20.465], [2.038, 10.324, 23.666], [4.22, 8.504, 21.686], [7.202, 3.329, 22.068], [1.831, 3.389, 19.924], [8.507, 6.822, 23.782], [7.674, 6.928, 20.082], [2.255, 8.924, 16.171], [10.201, 10.343, 18.803], [7.767, 3.371, 20.005], [9.725, 5.078, 23.427], [7.61, 3.047, 16.099], [6.15, 0.475, 19.044], [3.364, 1.576, 23.613], [0.286, 3.32, 22.724], [2.862, 10.286, 21.816], [7.201, 10.33, 22.07], [8.722, 5.11, 21.667], [2.323, 10.359, 18.194], [8.507, 10.324, 23.793], [0.286, 6.826, 22.726], [0.285, 10.324, 22.735], [6.311, 8.58, 22.694], [0.998, 5.073, 24.5], [4.278, 5.08, 21.769], [4.231, 1.643, 21.759], [9.558, 10.292, 14.095], [6.786, 3.42, 17.803], [3.433, 1.573, 17.584], [5.256, 6.816, 21.282], [9.723, 8.578, 23.436], [9.348, 8.584, 19.678], [3.366, 5.08, 23.612], [9.536, 9.771, 16.14], [3.357, 8.42, 19.778], [5.349, 10.442, 20.956], [10.152, 3.347, 18.957], [2.523, 4.211, 15.483], [1.817, 6.76, 19.888], [5.317, 2.181, 18.526], [0.998, 1.578, 24.509], [9.236, 1.66, 19.639], [3.198, 5.083, 20.094], [1.534, 1.652, 16.544], [0.71, 1.596, 20.408], [2.037, 3.325, 23.66], [0.997, 8.572, 24.507], [5.114, 4.339, 17.088], [1.731, 10.399, 20.07], [2.671, 3.49, 18.102], [1.344, 8.031, 13.721], [2.774, 3.254, 21.82], [8.709, 8.405, 14.082], [9.244, 5.748, 13.594], [9.642, 1.824, 14.742], [1.585, 2.732, 11.11], [5.338, 0.255, 14.498], [3.545, 10.595, 11.84], [10.245, 9.467, 12.152], [7.278, 2.765, 13.566], [2.045, 1.337, 12.66], [7.655, 5.339, 18.179], [2.923, 3.889, 12.136], [4.846, 10.068, 18.026], [5.12, 7.307, 14.339], [4.249, 1.424, 15.864], [7.473, 0.509, 15.022], [7.598, 8.817, 16.005], [3.381, 5.028, 16.854], [1.413, 2.538, 14.371], [0.941, 7.895, 11.776], [3.49, 9.628, 13.892], [2.533, 6.554, 18.019], [4.354, 5.882, 13.173]]}, "run_times": ["melt and quench of 2 cells with the learned potential PET-MAD, 64 runs (166 atoms): 2,061 to 5,567 s each on 4 vCPUs (AMD EPYC, Intel Xeon).", "r²SCAN relaxation in VASP, 128 runs (166 atoms): 935 to 7,889 s each on 16 vCPUs (AMD EPYC, Intel Xeon).", "HSE06 single point in VASP, 4 runs (166 atoms): 1,552 to 1,945 s each on 16 vCPUs (AMD EPYC)."]}